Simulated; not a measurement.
{"formula": "Zn2SnSiP4", "space_group": "I-4", "property": "surface energy and band edges", "of": {"face": "(1 1 0)", "terminations": ["ZnSnP2, with P at 1.86 Å beneath it as cut", "P, with ZnSi at 0.09 Å beneath it as cut"]}, "method": {"name": "r²SCAN on a slab, with HSE06 for the band edges that are marked so", "program": "dft", "known_error": "In our tests on ten faces, ionisation energies were on average 0.4 eV off in HSE06 and 0.8 in r²SCAN, and up to 1.1 and 1.7 too low (MgO), and seven faces' affinities 0.3 and 0.4 eV off on average, and up to 0.9 and 1.2; the surface energy is untested."}, "notes": ["The band edges are the crystal's own, and leave out the face's states in the gap, which either side may hold.", "The cut breaks 4.7 Zn–P (2.36 to 2.39 Å), 2.4 Si–P (2.26 Å) and 2.4 Sn–P (2.51 Å) bonds per nm², for the two new faces together.", "The slab's two sides differ, so its energy and stress are their means, and any pair of numbers is in the order of the terminations.", "The slab is bare and stoichiometric. A learned potential (PET-OMat) chose its cut and starting positions, from which r²SCAN relaxed it, with its middle held. A reconstruction may have been missed.", "The values leave out spin–orbit coupling.", "The remaining notes are on the crystal's structure and ground state.", "The gap in r²SCAN is typically 20 to 30% too narrow, by our tests."], "structure": {"cell": {"a": 5.512, "c": 10.9}, "sites": [["Zn", "2a", 0, 0, 0], ["Zn", "2c", 0, 0.5, 0.25], ["Sn", "2b", 0, 0, 0.5], ["Si", "2d", 0, 0.5, 0.75], ["P", "8g", 0.2284, 0.2482, 0.8667]], "relaxed_in": "r²SCAN", "starting_structure": "a calculated one from the Open Quantum Materials Database", "slab": {"atoms": 40, "thickness_A": 19.5, "surface_cell": {"a": 6.7, "b": 6.7, "gamma": 108.9}}}, "values": {"mean_surface_energy_J_per_m2": 0.89, "ionisation_energy_eV": [5.42, 5.66], "electron_affinity_eV": [3.95, 4.19], "ionisation_energy_hse06_eV": [5.66, 5.91], "electron_affinity_hse06_eV": [3.71, 3.97], "empty_surface_states_below_conduction_bottom_eV": 0.61, "mean_tensile_surface_stress_averaged_over_directions_N_per_m": 0.6, "outer_atoms_move_out_from_slab_middle_A": [{"P": {"least": 0.07, "greatest": 0.26}, "Sn": -0.39, "Zn": -0.42}, {"P": 0.11}]}, "ground_state": {"method": "r²SCAN", "program": "dft", "energy_above_hull_meV_per_atom": 9, "magnetic_order": "none"}, "run_times": {"this_property": ["The learned potential PET-OMat, first guess at the structure, which DFT may not use (8 atoms): 10 s on 4 vCPUs (Intel Xeon).", "The learned potential PET-OMat, screening and relaxations of candidate slabs, 3 runs (at most 128 atoms): from 62 s (1 face) to 3.4 min (14 faces) on 16 vCPUs, summing to 5.9 min.", "r²SCAN single point, 24 runs: from 14 s (32 atoms, 16 k-points, cell with vacuum) to 5.1 min (80 atoms, 50 k-points, cell with vacuum) on 16 vCPUs (AMD EPYC), summing to 28 min.", "r²SCAN single point, 9 runs: from 8 s (8 atoms, 63 k-points) to 5.0 min (16 atoms, 700 k-points) on 4 vCPUs, summing to 7.2 min.", "r²SCAN relaxation in a fixed cell (24 atoms, 9 k-points, cell with vacuum, 5 steps): 36 s on 4 vCPUs (AMD EPYC 9R45).", "r²SCAN relaxation in a fixed cell, 11 runs (cell with vacuum): from 22 s (24 atoms, 9 k-points, 7 steps) to 4.7 min (80 atoms, 21 k-points, 7 steps) on 16 vCPUs (AMD EPYC), summing to 15 min.", "r²SCAN single point with band energies, 3 runs (cell with vacuum): from 45 s (40 atoms, 9 k-points, bands at 20 k-points) to 2.3 min (64 atoms, 18 k-points, bands at 22 k-points) on 16 vCPUs (AMD EPYC), summing to 4.6 min.", "r²SCAN single point with band energies, 2 runs (8 atoms, bands at 1 k-point): 5 s (4×4×4 k-mesh) and 6 s (5×5×5 k-mesh) on 4 vCPUs (AMD EPYC).", "HSE06 single point with band energies (8 atoms, 5×5×5 k-mesh, bands at 6 k-points): 31 s on 16 vCPUs (Intel Xeon).", "HSE06 single point, 5 runs (cell with vacuum): from 2.1 min (24 atoms, 4 k-points) to 54 min (48 atoms, 8 k-points) on 16 vCPUs (AMD EPYC), summing to 1.8 h.", "Together these used 44 vCPU-hours.", "These runs were for 6 cuts of its faces together."]}}